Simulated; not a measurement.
{"formula": "Rb2Mg3NpF12", "space_group": "R-3m", "property": "magnetic ground state among collinear orders", "method": {"name": "r²SCAN", "program": "dft", "known_error": "On compounds of Ce, Yb and the actinides in our tests, it told rightly whether a magnet has a net moment or is an antiferromagnet in 29 of 41, and gave moments to 30 of 43 that have no magnetic order."}, "notes": ["The moments are spins alone, and a site's is that within a sphere whose radius is about 0.4 of its atom's shortest bond.", "The values with spin–orbit coupling rest on a further run, with no atom moved and the spins started along c. All the others leave it out. A small change in an actinide's spin doesn't show that the coupling matters little.", "A partly filled 5f shell has several states in r²SCAN, and a calculation can end in one that is up to 0.1 eV per atom above the lowest, with another gap and another ranking of the magnetic orders.", "The moments on neptunium are the spins alone, without the orbital moment, which opposes the spin and is usually as large or larger. The real moments on neptunium, and their order, may be quite different, or they may vanish.", "r²SCAN puts the filled 5f levels of neptunium too high and the empty ones too low, so the real gap may be much wider than r²SCAN's, as it was by 1.5 to 2 eV in our tests of three dioxides.", "With spin–orbit coupling a gap in r²SCAN is usually too narrow, so it needn't be nearer the real one than the gap without."], "caution": "Some of these results are doubtful; see the notes after them.", "values": {"magnetic_order": "ferromagnetic", "kind_of_order_is_decided_in_this_method": false, "net_moment_μB_per_formula_unit": 3.0, "magnetisation_T": 0.14, "site_moments_μB": {"Np": 2.66}, "with_spin_orbit": {"sizes_of_spin_moments_μB": {"Np": 2.53}, "net_spin_moment_μB_per_formula_unit": 2.87}, "without_it_on_the_same_k_points": {"sizes_of_spin_moments_μB": {"Np": 2.66}, "net_spin_moment_μB_per_formula_unit": 3.0}, "list_of_orders": [{"order": "spins opposed in all of the Np–Np pairs at 6.91 Å", "energy_meV_per_magnetic_atom": -0.4}, {"order": "spins opposed in 2/3 of the Np–Np pairs at 6.91 Å", "energy_meV_per_magnetic_atom": -0.2}, {"order": "spins opposed in 1/3 of the Np–Np pairs at 6.91 Å", "energy_meV_per_magnetic_atom": -0.1}, {"order": "parallel spins", "energy_meV_per_magnetic_atom": 0}]}, "structure": {"cell": {"a": 7.423, "c": 16.265}, "sites": [["Rb", "6c", 0, 0, 0.395], ["Mg", "9d", 0.5, 0, 0.5], ["Np", "3a", 0, 0, 0], ["F", "18h", 0.1217, 0.8783, 0.1474], ["F", "18h", 0.1679, 0.8321, 0.9561]], "relaxed_in": "r²SCAN", "starting_structure": "a calculated one from the Alexandria database"}, "ground_state": {"method": "r²SCAN", "program": "dft", "energy_above_hull_meV_per_atom": 54}, "notes_on_the_results": {"notes": ["By their coarse meshes of k-points, the list's energies can be several meV off.", "The lowest orders that were compared lie within 1 meV per magnetic atom of each other, so in this method the crystal would order only below about 10 K, if at all, unless other pairs of spins couple more strongly.", "The magnetic order is undecided, since the lowest states are too close to rank with confidence. The values are for one of them.", "This is the lowest state found from 11 collinear starts. The list's distances and energies, per Np, are from rougher runs with fewer k-points, on one structure close to the final one. The differences below zero are too small for those runs to tell, and the lowest had no final run.", "A run with spin–orbit coupling can settle in several states, so it was started both afresh and from the saved density of a run without the coupling. The start from the density gives the values with the coupling, since it ended 62 meV per Np atom below the fresh start, which had a gap of 1.49 eV. These starts can't rule out a still lower state. Each run that read the density was on the DFT code, and its time includes a repeat of the run that saved it."]}}